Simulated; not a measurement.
{"subject": "Diffusion of one Fe adatom on Ir(111)", "series": ["Adatoms on Ir(111), in which the adatom changes", "Fe adatoms on metals' close-packed faces, in which the substrate's metal changes"], "substrate": "The cell has Ir₆₄ and one adatom, in 10.84 × 10.84 Å at 60°, and is 22.1 Å high. It was cut from the fcc crystal (a = 3.834 Å in r²SCAN+rVV10), with close-packed rows along x, and its lowest 32 atoms are held. The clean slab was relaxed in each semilocal method, also from one random shake, which found nothing lower by over 0.02 eV. No other reconstruction was tried, whatever the real face does.", "method": {"r²SCAN+rVV10": "Plane-wave PAW in the DFT code, with a cutoff of 570 eV (the middle of a smooth one), 3 × 3 k-points centred on Γ, Gaussian smearing of 0.15 eV extrapolated to zero, and a dipole correction. Spin is collinear, with a free moment. Each site and saddle is converged to 0.03 eV/Å on DFT's own forces, and each saddle's DFT curvature along its path is negative or nearly zero, unless a doubt says otherwise. Forces had an SCF tolerance of 1e-6 eV an atom, which is looser than the default. Each energy had the default, and the program's search for lower electronic states.", "PBEsol": "Converged in the same way at its own lattice constant (-0.1%), with a cutoff of 420 eV. Its points began at r²SCAN+rVV10's, and it had no search of its own for other sites or paths.", "RPBE": "Converged in the same way at its own lattice constant (+1.4%), with a cutoff of 420 eV. Its points began at r²SCAN+rVV10's, and it had no search of its own for other sites or paths.", "search": "The learned potential PET-OMat-S v1.0.0, corrected to this case's 11 r²SCAN+rVV10 points, proposed the structures. From 6 unlike places it found 2 sites and traced 2 paths between sites, and 4 exchanges with one surface atom, of which DFT followed the lowest if it came within about 0.6 eV of the hops. Every energy here is DFT's, but which sites a saddle joins, and the stability of each point in other directions, rest on that corrected potential. An exchange that DFT didn't follow can still end far below the adatom's lowest site.", "left_out": "The energies have no zero-point or thermal part, and no spin–orbit coupling. The cell is neutral, and the surface has no defects but those named."}, "known_errors": ["Against 87 measured barriers on flat faces, mostly of metals, r²SCAN+rVV10's median error is 26% (0.08 eV), more often too high than too low, which misses our mark of 20%. Between cases that share an adatom or a substrate and differ by over 0.1 eV, it has the right order in 169 of 186 pairs, with a mean error of 47% of the mean difference. The measurements have errors too, and those of different laboratories sometimes differ severalfold. On the 67 that all three have, the median errors are 25% in r²SCAN+rVV10, 26% in PBEsol and 19% in RPBE.", "Against 26 measured adsorption energies of metal atoms, nearly all on metals, r²SCAN+rVV10's median error is 26% (0.53 eV; always guessing the measured median gives 15%), and it binds too strongly in 21. That misses our mark of 10%.", "A harder search from other starts, begun on another potential, was made for 24 random cases of this sort. It changed none of 31 barriers by over 0.03 eV, and 2 more had a value in only one of the searches. Rearranged structures are only met by chance, and it met one over 0.1 eV below the usual search's lowest in 1 of those cases. In one its lowest site was 1.6 eV (20%) higher.", "In 15 random cases on flat metals, two more layers with a finer k-mesh and more vacuum changed barriers by a mean of 0.01 eV (2% of their mean size) and at most 0.03 eV, and adsorption energies by a mean of 0.04 eV (1% or less of their mean size) and at most 0.14 eV. In 1 case the larger cell gave no barrier. In one more the two cells' lowest sites were unlike structures, 2.8 eV apart.", "In 11 random cases on flat metals, a wider cell changed barriers by a mean of 0.01 eV (3% of their mean size) and at most 0.07 eV, and adsorption energies by a mean of 0.04 eV (1% of their mean size) and at most 0.11 eV. In one more the two cells' lowest sites were unlike structures, 1.1 eV apart."], "meanings": "An adsorption energy is from the clean slab and the free atom, and is negative where the atom binds. A barrier for hopping is the highest saddle on the lowest route that was found from the adatom's lowest site to a copy of it, less that site's energy. A structure counts as rearranged, and not as a site, if an atom of the slab has left its place, or if the adatom lies over 2 Å below where it would touch the slab from above (by covalent radii).", "energies_eV": {"barrier for hopping, in the easiest direction": {"r²SCAN+rVV10": 0.251, "PBEsol": 0.279, "RPBE": 0.236}, "adsorption energy": {"r²SCAN+rVV10": -4.515, "PBEsol": -4.895, "RPBE": -3.787}}, "agreement_between_methods": ["The barrier for hopping spans 0.043 eV among these 3 methods, or 17% of their mean size.", "The adsorption energy spans 1.108 eV among these 3 methods, or 25% of their mean size.", "They agree on the sign of each energy that more than one of them gives."], "rates_per_second": {"about": "At 25, 100, 250 and 400 °C, for crossing one copy of that saddle from the site that its barrier counts from, by transition-state theory with no tunnelling or recrossing. Every method takes r²SCAN+rVV10's prefactors, which treat the adatom alone, on a held slab, as a quantum harmonic oscillator. The prefactors haven't been checked against measurements, and an error of 0.1 eV in a barrier changes a rate 49-fold at 25 °C and 5.6-fold at 400 °C.", "hopping, in the easiest direction": {"prefactor": "3.0e12, 3.0e12, 3.0e12, 3.0e12 (from vibrations of 3.9, 3.9 and 7.3 THz at the site, and 5.0 and 7.2 THz across the saddle)", "r²SCAN+rVV10": "1.7e8, 1.2e9, 1.1e10, 4.0e10", "PBEsol": "5.8e7, 5.1e8, 6.2e9, 2.5e10", "RPBE": "3.1e8, 2.0e9, 1.6e10, 5.1e10", "fastest_over_slowest": "5.3, 3.8, 2.6, 2.1"}}, "routes_in_r²SCAN+rVV10": {"barrier for hopping, in the easiest direction": "Routes of this height span the whole plane. On the corrected potential one of them has 2 moves, of 1.6 and 1.6 Å, and advances by (1.4, 2.4) Å."}, "sites_and_saddles_in_r²SCAN+rVV10": {"lowest site": {"place": "an hcp hollow (above an atom of the second layer)", "nearest_neighbours_A": "3 Ir at 2.42", "height_over_the_clean_slab's_outermost_atom_A": 1.83, "most_displaced_atom_of_the_slab": "Ir, by 0.08 Å", "adatom's_Bader_charge_e": 0.68, "adatom's_Hirshfeld_moment_muB": 3.56, "cell's_moment_muB": 3.95, "change_in_the_work_function_eV": -0.73, "atoms_around_the_adatom_A": "Fe 0.00 0.00 0.00; Ir -1.42 0.82 -1.78; Ir 0.00 -1.64 -1.78; Ir 1.42 0.82 -1.78; Ir -2.72 -1.57 -1.82; Ir 0.00 3.15 -1.82; Ir 2.73 -1.57 -1.82; Ir 0.00 0.00 -3.99"}, "saddle of the hop": {"energy_over_the_lowest_site_eV": 0.251, "place": "a bridge", "nearest_neighbours_A": "2 Ir at 2.36", "height_over_the_clean_slab's_outermost_atom_A": 1.88, "most_displaced_atom_of_the_slab": "Ir, by 0.09 Å", "adatom's_Bader_charge_e": 0.66, "adatom's_Hirshfeld_moment_muB": 3.51, "cell's_moment_muB": 3.87, "change_in_the_work_function_eV": -0.77, "adatom's_rough_share_of_the_motion_along_the_path": 0.96, "atoms_around_the_adatom_A": "Fe 0.00 0.00 0.00; Ir 0.75 -1.24 -1.86; Ir -0.70 1.27 -1.86; Ir -1.98 -1.15 -1.82; Ir 2.06 1.19 -1.83; Ir -0.65 -3.52 -1.88; Ir -3.38 1.20 -1.88; Ir 3.44 -1.16 -1.88; Ir 0.72 3.56 -1.88; Ir 0.71 0.41 -4.05"}, "other site 1": {"energy_over_the_lowest_site_eV": 0.063, "place": "an fcc hollow (above no atom of the second layer)", "nearest_neighbours_A": "3 Ir at 2.43", "height_over_the_clean_slab's_outermost_atom_A": 1.87, "most_displaced_atom_of_the_slab": "Ir, by 0.07 Å", "adatom's_Bader_charge_e": 0.67, "adatom's_Hirshfeld_moment_muB": 3.53, "cell's_moment_muB": 4.23, "change_in_the_work_function_eV": -0.77, "atoms_around_the_adatom_A": "Fe 0.00 0.00 0.00; Ir 1.40 -0.81 -1.82; Ir 0.00 1.62 -1.82; Ir -1.40 -0.81 -1.82; Ir 2.73 1.57 -1.86; Ir 0.00 -3.15 -1.86; Ir -2.73 1.57 -1.86"}}, "clean_surface": {"work_function_eV": {"r²SCAN+rVV10": 5.57, "PBEsol": 5.57, "RPBE": 5.31}, "top_layer's_d_band_centre_from_the_Fermi_level_eV": {"r²SCAN+rVV10": {"Ir": -2.32}}}, "free_atom": {"moment_muB": {"r²SCAN+rVV10": 4.0, "PBEsol": 4.0, "RPBE": 4.0}}, "run_times": ["r²SCAN+rVV10 relaxation of a bulk metal in the DFT code (1 atoms): 12 s on 8 vCPUs (AMD EPYC).", "r²SCAN+rVV10 relaxation of a clean slab (64 atoms): 551 s on 16 vCPUs (AMD EPYC).", "search for sites and paths on the learned potential PET-OMat-S v1.0.0 (65 atoms): 90 s on 8 vCPUs (Intel Xeon).", "r²SCAN+rVV10 single points that steer the search in the DFT code, 2 runs (65 atoms): 311 to 317 s each on 16 vCPUs (AMD EPYC, Intel Xeon).", "search for sites and paths on the learned potential PET-OMat-S v1.0.0, corrected to the DFT points so far, 2 runs (65 atoms): 93 to 126 s each on 8 vCPUs (AMD EPYC).", "r²SCAN+rVV10 points that settle a minimum, and its search for lower states, in the DFT code, 2 runs (65 atoms): 447 to 1,549 s each on 16 vCPUs (AMD EPYC, Intel Xeon).", "r²SCAN+rVV10 points that settle a saddle, and its search for lower states, in the DFT code (65 atoms): 996 s on 16 vCPUs (AMD EPYC).", "r²SCAN+rVV10 single point of a clean slab, with the search for lower states, in the DFT code (64 atoms): 474 s on 16 vCPUs (AMD EPYC).", "r²SCAN+rVV10 states of a free atom in the DFT code (1 atoms): 213 s on 8 vCPUs (AMD EPYC).", "r²SCAN+rVV10 single points for the adatom's vibrations in the DFT code, 2 runs (65 atoms): 862 to 1,162 s each on 16 vCPUs (Intel Xeon).", "PBEsol relaxation of a bulk metal in the DFT code (1 atoms): 8 s on 8 vCPUs (AMD EPYC).", "PBEsol relaxation of a clean slab, 2 runs (64 atoms): 17 to 185 s each on 16 vCPUs (AMD EPYC).", "PBEsol single point of a clean slab, with the search for lower states, in the DFT code (64 atoms): 175 s on 16 vCPUs (AMD EPYC).", "PBEsol states of a free atom in the DFT code (1 atoms): 20 s on 8 vCPUs (AMD EPYC).", "PBEsol points that settle a minimum, and its search for lower states, in the DFT code, 2 runs (65 atoms): 134 to 397 s each on 16 vCPUs (AMD EPYC, Intel Xeon).", "PBEsol points that settle a saddle, and its search for lower states, in the DFT code (65 atoms): 389 s on 16 vCPUs (Intel Xeon).", "RPBE relaxation of a bulk metal in the DFT code (1 atoms): 9 s on 8 vCPUs (AMD EPYC).", "RPBE relaxation of a clean slab, 2 runs (64 atoms): 16 to 190 s each on 16 vCPUs (AMD EPYC).", "RPBE single point of a clean slab, with the search for lower states, in the DFT code (64 atoms): 210 s on 16 vCPUs (AMD EPYC).", "RPBE states of a free atom in the DFT code (1 atoms): 76 s on 8 vCPUs (AMD EPYC).", "RPBE points that settle a minimum, and its search for lower states, in the DFT code, 2 runs (65 atoms): 273 to 354 s each on 16 vCPUs (Intel Xeon).", "RPBE points that settle a saddle, and its search for lower states, in the DFT code (65 atoms): 447 s on 16 vCPUs (Intel Xeon)."]}